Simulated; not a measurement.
{"formula": "TiTaS3", "space_group": "P2_1/m", "property": "Bader charges", "method": {"name": "r²SCAN, with Bader's analysis of the density", "program": "our DFT code", "known_error": "In our tests on over 100 crystals, our DFT code's and VASP's mean charges of an element differed by 0.01 e in the median, and by about 0.3 e at most, in perchlorates, where our DFT code's match a calculation with all the electrons."}, "notes": ["Sites are numbered by element in the order of the structure's list, and are given only where an element's atoms differ by 0.05 e or more.", "A Bader charge is not an oxidation state: in a salt it's usually smaller, and in an alloy it also counts how the atoms share the space.", "Our own script averages the atoms' charges, and gives any maximum of the density on a bond between two like atoms of a non-metal or metalloid to those atoms.", "Electrons between the atoms, as in an electride, count as an atom's unless the density has a maximum there.", "The values leave out spin–orbit coupling."], "values": {"mean_charges_e": {"Ti": 1.65, "Ta": 1.74, "S": -1.13}, "charges_of_unlike_sites_e": {"S1": -1.25, "S2": -0.99, "S3": -1.15}, "mean_basin_volumes_Å3": {"Ti": 9.5, "Ta": 12.8, "S": 22.1}}, "structure": {"cell": {"a": 6.146, "b": 3.354, "c": 8.853, "beta": 103.88}, "sites": [["Ti", "2e", 0.2234, 0.25, 0.4951], ["Ta", "2e", 0.3774, 0.25, 0.8608], ["S", "2e", 0.5291, 0.25, 0.3365], ["S", "2e", 0.7669, 0.25, 0.9909], ["S", "2e", 0.9874, 0.25, 0.6762]], "relaxed_in": "r²SCAN", "starting_structure": "a calculated one from the Alexandria database"}, "ground_state": {"method": "r²SCAN", "program": "our DFT code", "energy_above_hull_meV_per_atom": 106, "magnetic_order": "none"}, "run_times": {"this_property": ["Our DFT code, r²SCAN single point with Bader charges (10 atoms, 480 k-points): 10 s on 16 vCPUs (AMD EPYC)."]}}